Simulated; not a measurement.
{"formula": "AgBiSe2", "space_group": "Fdd2", "property": "Bader charges", "method": {"name": "r²SCAN+rVV10, with Bader's analysis of the density", "program": "our DFT code", "known_error": "In our tests on over 100 crystals, our DFT code's and VASP's mean charges of an element differed by 0.01 e in the median, and by about 0.3 e at most, in perchlorates, where our DFT code's match a calculation with all the electrons."}, "notes": ["A Bader charge is not an oxidation state: in a salt it's usually smaller, and in an alloy it also counts how the atoms share the space.", "Our own script averages the atoms' charges, and gives any maximum of the density on a bond between two like atoms of a non-metal or metalloid to those atoms.", "The values leave out spin–orbit coupling.", "The remaining notes are on the crystal's structure and ground state.", "r²SCAN+rVV10 puts Cu's and Ag's filled d levels too high, so such a compound's gap is typically 0.6 to 1.1 eV too narrow, and can close.", "With spin–orbit coupling a gap in r²SCAN+rVV10 is usually too narrow, so it needn't be nearer the real one than the gap without."], "values": {"mean_charges_e": {"Ag": 0.38, "Bi": 1.11, "Se": -0.75}, "mean_basin_volumes_Å3": {"Ag": 20.5, "Bi": 23.5, "Se": 27.7}}, "structure": {"cell": {"a": 8.248, "b": 11.62, "c": 8.3}, "sites": [["Ag", "8a", 0, 0, 0], ["Bi", "8a", 0, 0, 0.4792], ["Se", "16b", 0.0106, 0.2467, 0.961]], "relaxed_in": "r²SCAN+rVV10", "starting_structure": "a calculated one from the Alexandria database"}, "ground_state": {"method": "r²SCAN+rVV10", "program": "our DFT code", "energy_above_hull_meV_per_atom": 42, "magnetic_order": "none"}, "notes_on_the_results": {"notes": ["The remaining notes are on the crystal's structure and ground state.", "The crystal's relaxation began in space group Cc with 8 atoms in the primitive cell, and ended within 0.03 Å of the higher symmetry of space group Fdd2.", "The crystal lies 42 meV per atom above another structure of this formula, one from the Materials Project in space group R-3m."]}, "run_times": {"this_property": ["Our DFT code, r²SCAN+rVV10 single point with Bader charges (8 atoms, 200 k-points): 36 s on 4 vCPUs (AMD EPYC)."]}}